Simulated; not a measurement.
{"material": "amorphous SiO₂/largely crystalline HfO₂ with an oxide layer of 75% Ti and 25% Hg", "family": "dipole layers between amorphous silica and largely crystalline hafnia", "design": {"dopant": "Ti", "codopant": "Hg", "share": 25}, "added_cations_1e14_per_cm2": {"Hg": 1.81, "Ti": 5.44}, "method": "Learned potentials made this structure. NEP89 quenched the two films, and PET-MAD relaxed them, and then, with every mass set to 25 u, melted the middle of the stack at 5000 K, held it at 3200 K for 4.5 ps, cooled it to 1400 K in 9 ps and then to 100 K, and relaxed it. r²SCAN at 500 eV (PAW, Γ point, dipole correction) then relaxed it for up to 12 steps, towards 0.12 eV/Å. Atoms tagged 0 stayed where the potentials put them, and those tagged 2 moved as one body. The undoped stacks' and crystalline oxides' values were calculated beforehand in the DFT code, with the same PAW files. A threshold shift is the vacuum step of a blank, which is the same stack with a layer of HfO₂, less this stack's.", "check_against_measurements": "This method missed its check: for six elements, differences between mean shifts were 0.32 V off, where 0.25 was allowed and predicting no change gives 0.44. That supports a large change's direction, and not its size. The other quantities are unchecked. No measured shift was compared for Hg. Measured with Ti alone, in other stacks: about +0.25 V for 1 nm of its oxide (Maeng et al., Applied Physics Letters 96, 082905, 2010).", "limits": "There is no silicon channel, gate metal or fixed charge, and the layer was put at the interface by hand. The potentials have no explicit long-range electrostatics. PET-MAD's energies favour large dipoles more than r²SCAN's do, so it probably exaggerates differences between layers. The slab's free faces can set its gap. The melt's height is fixed by an assumed volume for each oxide, which the added thickness mostly repeats.", "note": "This is one small glass. Its step scatters from glass to glass by 0.6 to 1.2 V, depending on the layer, so only the mean of many is a prediction. A state's shares are as the DFT code divides it among the atoms, and another division would give other shares.", "zero_of_the_shifts": "The blank only adds HfO₂ to HfO₂, which should shift nothing, yet its vacuum step lies 0.26 ± 0.05 V from that of the stack with no layer, for an unknown cause. So the zero of these shifts is unsure by about that much, and those from the blank were mostly more negative than the measured ones.", "threshold_shift_of_all_cells_V": {"mean": -0.39, "standard_error": 0.068, "cells": 112, "mean_from_the_stack_with_no_layer": -0.12}, "r2SCAN": {"vacuum_step_hafnia_less_silica_eV": -1.298, "slab_gap_eV": 3.132, "highest_filled_state_shares": {"O": 0.95, "Si": 0.0, "Hf": 0.05, "Ti": 0.0, "Hg": 0.0}, "lowest_empty_state_shares": {"O": 0.21, "Si": 0.0, "Hf": 0.06, "Ti": 0.71, "Hg": 0.01}, "threshold_shift_V": -0.608, "largest_force_left_eV_per_angstrom": 0.093, "dopants": {"Hg": {"effective_coordination_number": 2.15, "oxygen_bond_angstrom": 2.054, "share_of_its_oxygens_on_Si": 0.25, "share_of_its_oxygens_on_Hf": 0.5}, "Ti": {"effective_coordination_number": 4.3, "oxygen_bond_angstrom": 1.88, "share_of_its_oxygens_on_Si": 0.2, "share_of_its_oxygens_on_Hf": 0.8}}, "Si_O_Si_bridges": 43, "oxygens_on_one_Si": 10, "O_O_bonds": 0}, "structure_from_the_learned_potentials": {"cell_angstrom": [10.5, 10.5, 29.0], "elements": "O O O O O Si O Si O O O O Si O Si O Si O Si O O O O Si O Si Si Si O Si O O O Si O Si Si O Si Si O O Si O O Si O Si O O O O O O O Si Si O O O O Si O O O O O O Si O O Si O Hf O O O O Hf Hf O O Hf O O Hf O O Hf O Hf O O O O O Hf O Hf O O O O O O O Hf O O O Hf Hf Hf O O Hf O Hf Hf O O O Hf Hf Hf O O O O O O Hf Hf Hf O O Hf O O O O O O Hf O Ti Hg Ti Ti Hg O Ti O O Ti O O Ti O O O O O O O O", "tags": "0001011101010110011000000001011011100000001011011100110001011111101111011222212112112211212122221211222212212112211212122211112221121112111112121111111111111111111111", "positions_angstrom": [[1.98, 3.914, 7.942], [7.871, 2.614, 8.06], [5.545, 5.747, 6.564], [4.76, 7.478, 9.971], [4.013, 0.08, 5.984], [2.583, 1.774, 14.231], [3.418, 5.185, 10.286], [0.536, 4.272, 11.777], [9.98, 6.447, 5.182], [9.45, 1.155, 17.734], [4.756, 4.007, 8.332], [5.919, 4.563, 10.541], [0.583, 4.335, 8.672], [6.434, 9.414, 10.384], [3.748, 8.119, 11.074], [0.914, 9.46, 8.922], [7.845, 2.907, 6.445], [0.198, 2.687, 11.775], [2.172, 10.343, 9.49], [8.814, 4.104, 5.924], [8.344, 1.584, 5.61], [6.611, 7.559, 8.241], [1.002, 4.284, 5.528], [5.262, 9.753, 6.6], [1.362, 9.98, 6.408], [8.335, 0.04, 6.132], [10.143, 5.045, 6.023], [9.398, 1.702, 11.881], [5.351, 8.254, 5.977], [5.626, 5.306, 13.785], [4.75, 0.947, 17.525], [2.798, 0.661, 8.236], [10.176, 4.811, 13.094], [5.732, 9.896, 11.797], [1.165, 8.654, 15.463], [9.176, 7.733, 5.821], [5.084, 4.227, 6.762], [10.095, 8.07, 7.117], [2.203, 3.553, 6.354], [0.196, 9.522, 7.473], [6.27, 3.27, 6.194], [4.989, 9.603, 8.187], [3.467, 1.588, 11.351], [9.394, 0.018, 7.387], [8.866, 1.396, 10.36], [4.545, 4.118, 9.882], [2.123, 1.965, 6.049], [3.122, 5.605, 11.809], [6.801, 10.175, 12.948], [6.886, 4.746, 12.916], [6.756, 10.362, 6.471], [8.835, 9.25, 5.203], [2.118, 0.924, 10.696], [2.639, 7.145, 11.709], [10.26, 2.956, 8.844], [2.582, 0.539, 6.636], [6.294, 7.138, 6.694], [4.679, 8.727, 12.257], [7.734, 7.048, 6.013], [7.797, 6.404, 11.08], [8.336, 3.894, 10.494], [7.282, 4.893, 11.306], [3.051, 9.219, 10.177], [2.002, 4.618, 12.384], [3.039, 2.219, 12.753], [10.331, 5.324, 7.625], [3.985, 2.709, 10.355], [0.571, 4.899, 10.243], [8.761, 2.72, 9.416], [4.418, 5.61, 12.744], [3.7, 4.014, 5.946], [5.732, 8.529, 9.201], [9.804, 8.207, 17.652], [1.78, 7.322, 22.29], [5.278, 0.639, 23.818], [0.03, 0.952, 21.991], [5.277, 3.446, 23.756], [0.714, 10.269, 19.451], [8.781, 2.072, 22.285], [3.471, 3.6, 19.573], [9.713, 2.736, 15.217], [1.778, 0.639, 23.813], [3.465, 7.097, 19.15], [8.749, 7.367, 20.198], [5.281, 8.699, 23.764], [5.281, 7.323, 22.294], [3.918, 1.253, 14.954], [1.66, 5.637, 15.378], [3.531, 9.988, 23.389], [8.636, 9.799, 19.487], [0.032, 9.99, 23.387], [1.539, 0.553, 14.117], [3.529, 0.953, 21.998], [8.78, 5.886, 23.815], [5.275, 5.885, 23.817], [7.034, 8.731, 21.812], [10.386, 4.11, 19.844], [0.03, 6.205, 21.995], [7.919, 0.816, 14.088], [5.25, 7.601, 20.107], [1.778, 5.886, 23.811], [3.529, 6.206, 21.995], [1.776, 3.446, 23.75], [7.029, 6.207, 22.002], [2.383, 1.734, 19.58], [3.523, 3.476, 21.8], [0.027, 4.735, 23.38], [4.998, 2.173, 20.109], [0.029, 8.726, 21.809], [8.83, 4.78, 18.8], [0.332, 6.95, 16.27], [3.526, 4.736, 23.381], [5.278, 2.071, 22.288], [6.988, 7.83, 17.666], [1.832, 7.467, 17.602], [7.031, 9.989, 23.393], [1.861, 0.314, 17.088], [1.778, 2.071, 22.282], [7.861, 1.156, 19.096], [1.783, 8.697, 23.759], [8.778, 3.447, 23.754], [0.025, 3.477, 21.797], [9.122, 3.183, 17.118], [3.364, 4.706, 16.028], [10.401, 8.498, 19.625], [0.134, 8.356, 13.003], [7.028, 3.48, 21.802], [7.03, 0.957, 22.004], [8.781, 8.698, 23.767], [8.994, 2.321, 20.206], [6.611, 1.564, 15.343], [7.028, 4.736, 23.386], [7.055, 8.481, 19.65], [4.214, 0.448, 19.295], [7.368, 2.673, 17.876], [8.784, 0.64, 23.815], [5.535, 7.726, 16.184], [1.787, 4.713, 19.84], [4.711, 5.189, 19.502], [4.189, 6.437, 17.076], [3.345, 3.632, 17.592], [3.538, 8.729, 21.808], [1.7, 7.477, 20.158], [8.781, 7.325, 22.295], [8.969, 7.482, 15.393], [2.47, 9.11, 16.795], [9.191, 7.367, 12.086], [0.874, 1.128, 18.36], [0.234, 9.785, 14.038], [6.767, 4.878, 19.296], [5.99, 6.671, 14.616], [8.44, 8.77, 16.394], [6.667, 9.473, 15.8], [9.226, 10.119, 15.213], [5.257, 0.497, 15.87], [4.943, 4.351, 14.912], [1.999, 3.145, 14.969], [0.284, 4.158, 14.765], [6.163, 10.333, 19.478], [4.084, 9.137, 15.892], [9.91, 5.012, 16.212], [8.195, 2.28, 12.794], [0.364, 3.085, 18.23], [3.568, 9.059, 18.563], [4.774, 0.664, 11.535], [9.713, 0.354, 12.742]]}, "structure_after_r2SCAN": {"cell_angstrom": [10.5, 10.5, 29.0], "elements": "O O O O O Si O Si O O O O Si O Si O Si O Si O O O O Si O Si Si Si O Si O O O Si O Si Si O Si Si O O Si O O Si O Si O O O O O O O Si Si O O O O Si O O O O O O Si O O Si O Hf O O O O Hf Hf O O Hf O O Hf O O Hf O Hf O O O O O Hf O Hf O O O O O O O Hf O O O Hf Hf Hf O O Hf O Hf Hf O O O Hf Hf Hf O O O O O O Hf Hf Hf O O Hf O O O O O O Hf O Ti Hg Ti Ti Hg O Ti O O Ti O O Ti O O O O O O O O", "tags": "0001011101010110011000000001011011100000001011011100110001011111101111011222212112112211212122221211222212212112211212122211112221121112111112121111111111111111111111", "positions_angstrom": [[1.98, 3.914, 7.942], [7.871, 2.614, 8.06], [5.545, 5.747, 6.564], [4.684, 7.436, 9.879], [4.013, 0.08, 5.984], [2.639, 1.543, 14.118], [3.387, 4.974, 10.327], [0.491, 4.162, 11.749], [9.98, 6.447, 5.182], [9.316, 0.783, 17.572], [4.756, 4.007, 8.332], [5.959, 4.643, 10.466], [0.583, 4.335, 8.672], [6.431, 9.315, 10.4], [3.726, 8.022, 11.058], [0.914, 9.46, 8.922], [7.845, 2.907, 6.445], [0.215, 2.566, 11.707], [2.188, 10.322, 9.491], [8.814, 4.104, 5.924], [8.344, 1.584, 5.61], [6.611, 7.559, 8.241], [1.002, 4.284, 5.528], [5.262, 9.753, 6.6], [1.362, 9.98, 6.408], [8.335, 0.04, 6.132], [10.143, 5.045, 6.023], [9.433, 1.548, 11.778], [5.351, 8.254, 5.977], [5.621, 5.052, 13.754], [4.716, 0.611, 17.351], [2.798, 0.661, 8.236], [10.078, 4.602, 13.068], [5.76, 9.738, 11.843], [1.138, 8.325, 15.3], [9.176, 7.733, 5.821], [5.084, 4.227, 6.762], [10.095, 8.07, 7.117], [2.203, 3.553, 6.354], [0.196, 9.522, 7.473], [6.27, 3.27, 6.194], [4.989, 9.603, 8.187], [3.578, 1.511, 11.335], [9.394, 0.018, 7.387], [8.917, 1.279, 10.251], [4.613, 4.041, 9.887], [2.123, 1.965, 6.049], [3.094, 5.459, 11.828], [6.843, 10.023, 12.983], [6.872, 4.523, 12.867], [6.756, 10.362, 6.471], [8.835, 9.25, 5.203], [2.2, 0.952, 10.651], [2.659, 7.004, 11.685], [10.26, 2.956, 8.844], [2.582, 0.539, 6.636], [6.294, 7.138, 6.694], [4.712, 8.542, 12.243], [7.734, 7.048, 6.013], [7.822, 6.306, 11.135], [8.347, 3.788, 10.502], [7.308, 4.793, 11.298], [2.992, 9.178, 10.252], [1.923, 4.536, 12.41], [3.092, 2.176, 12.706], [10.331, 5.324, 7.625], [4.293, 2.562, 10.377], [0.547, 4.87, 10.251], [8.776, 2.656, 9.392], [4.376, 5.401, 12.776], [3.7, 4.014, 5.946], [5.705, 8.5, 9.189], [9.749, 7.87, 17.481], [1.69, 6.929, 22.134], [5.187, 0.246, 23.662], [-0.061, 0.56, 21.835], [5.186, 3.053, 23.6], [0.652, 9.893, 19.267], [8.69, 1.679, 22.129], [3.374, 3.235, 19.432], [9.589, 2.353, 15.058], [1.687, 0.246, 23.657], [3.391, 6.736, 18.994], [8.681, 6.98, 20.04], [5.191, 8.306, 23.608], [5.191, 6.93, 22.138], [3.989, 1.016, 14.803], [1.613, 5.305, 15.259], [3.44, 9.595, 23.233], [8.57, 9.426, 19.376], [-0.059, 9.597, 23.231], [1.654, 0.284, 13.943], [3.439, 0.561, 21.842], [8.69, 5.494, 23.659], [5.185, 5.493, 23.661], [6.944, 8.338, 21.656], [10.267, 3.721, 19.695], [-0.061, 5.813, 21.839], [8.054, 0.709, 14.041], [5.177, 7.231, 19.946], [1.688, 5.493, 23.655], [3.439, 5.813, 21.839], [1.686, 3.053, 23.594], [6.939, 5.814, 21.846], [2.308, 1.357, 19.384], [3.433, 3.083, 21.644], [-0.063, 4.342, 23.224], [4.911, 1.791, 19.957], [-0.061, 8.333, 21.653], [8.742, 4.404, 18.622], [0.303, 6.628, 16.102], [3.436, 4.343, 23.225], [5.188, 1.679, 22.132], [6.969, 7.456, 17.533], [1.762, 7.142, 17.449], [6.941, 9.596, 23.237], [1.803, -0.018, 16.911], [1.688, 1.678, 22.126], [7.763, 0.772, 18.962], [1.693, 8.304, 23.603], [8.688, 3.055, 23.598], [-0.066, 3.084, 21.641], [8.992, 2.808, 16.98], [3.327, 4.382, 15.899], [10.322, 8.127, 19.476], [0.323, 8.247, 12.736], [6.938, 3.087, 21.646], [6.94, 0.564, 21.848], [8.691, 8.305, 23.611], [8.916, 1.935, 20.056], [6.71, 1.29, 15.351], [6.938, 4.344, 23.23], [6.986, 8.101, 19.502], [4.151, 0.094, 19.101], [7.258, 2.342, 17.816], [8.694, 0.247, 23.659], [5.486, 7.431, 16.123], [1.675, 4.31, 19.694], [4.603, 4.829, 19.364], [4.117, 6.119, 16.95], [3.264, 3.314, 17.451], [3.448, 8.337, 21.652], [1.616, 7.098, 19.997], [8.691, 6.932, 22.139], [8.975, 7.17, 15.19], [2.447, 8.783, 16.631], [9.302, 7.262, 11.98], [0.792, 0.76, 18.19], [0.302, 9.56, 13.902], [6.659, 4.488, 19.115], [6.011, 6.402, 14.582], [8.428, 8.443, 16.219], [6.64, 9.166, 15.764], [9.254, 9.798, 15.048], [5.31, 0.205, 15.716], [4.976, 4.053, 14.864], [1.951, 2.822, 14.91], [0.215, 3.824, 14.666], [6.081, 9.942, 19.3], [4.047, 8.831, 15.727], [9.86, 4.642, 16.09], [8.195, 2.097, 12.657], [0.245, 2.697, 18.073], [3.532, 8.694, 18.382], [4.774, 0.49, 11.637], [9.783, 0.221, 12.656]]}, "run_times": ["melt and quench of 2 cells with the learned potential PET-MAD, 64 runs (166 atoms): 3,304 to 5,383 s each on 4 vCPUs (AMD EPYC, Intel Xeon).", "r²SCAN relaxation, 123 runs (166 atoms): 114 to 1,283 s each on 16 vCPUs (AMD EPYC, Intel Xeon).", "HSE06 single point, 4 runs (166 atoms): 434 to 530 s each on 16 vCPUs (AMD EPYC)."]}